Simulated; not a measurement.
{"formula": "SiC", "space_group": "P3m1", "property": "Raman spectrum", "method": {"name": "harmonic modes at Γ, from force constants, Born charges and Raman tensors by perturbation theory in r²SCAN, with Placzek's formula for a powder's areas at 532 nm and 300 K, off resonance", "program": "Our DFT code, with our own scripts for the modes, their symmetries and their areas", "known_error": "In our tests on 40 insulators, half of 110 measured Raman lines were met within 1.4%, and nine in ten within 7%; the line of largest area was the one that is measured strongest in 8 of 10 crystals (whose spectra we took from memory), and no efficiency was set against a measured one."}, "notes": ["Strongest means of largest area. Widths aren't calculated, and a narrow line may stand taller.", "Only a few kinds of bond are examined in naming a mode's motion, so it may also stretch others.", "The remaining notes are on the crystal's structure and ground state.", "The gap in r²SCAN is typically 20 to 30% too narrow, by our tests."], "caution": "Some of these results are doubtful; see the notes after them.", "values": {"lines_allowed_by_symmetry": 18, "strongest_line_cm-1": 800, "strongest_line_percent_of_area": 32, "strongest_line_efficiency_1e-9_per_cm_per_sr": 44, "total_efficiency_1e-9_per_cm_per_sr": 140, "lines": [{"frequency_cm-1": 172, "symmetry": "E", "area_percent_of_strongest": 6, "kinetic_energy_and_motion": "Si 72%, C 28%"}, {"frequency_cm-1": 173, "symmetry": "E", "area_percent_of_strongest": 2, "kinetic_energy_and_motion": "Si 72%, C 28%"}, {"frequency_cm-1": 259, "symmetry": "E", "area_percent_of_strongest": "<1", "kinetic_energy_and_motion": "Si 74%, C 26%"}, {"frequency_cm-1": 263, "symmetry": "E", "area_percent_of_strongest": 2, "kinetic_energy_and_motion": "Si 74%, C 26%"}, {"frequency_cm-1": 336, "symmetry": "A1", "area_percent_of_strongest": 1, "kinetic_energy_and_motion": "Si 73%, C 27%"}, {"frequency_cm-1": 337, "symmetry": "A1", "area_percent_of_strongest": 1, "kinetic_energy_and_motion": "Si 73%, C 27%"}, {"frequency_cm-1": 570, "symmetry": "A1", "area_percent_of_strongest": "<1", "kinetic_energy_and_motion": "Si 90%"}, {"frequency_cm-1": 578, "symmetry": "A1", "area_percent_of_strongest": "<1", "kinetic_energy_and_motion": "Si 90%"}, {"frequency_cm-1": 766, "symmetry": "E", "area_percent_of_strongest": 49, "kinetic_energy_and_motion": "C 74%, Si 26%; stretches Si–C"}, {"frequency_cm-1": 775, "symmetry": "E", "area_percent_of_strongest": "<1", "kinetic_energy_and_motion": "C 74%, Si 26%; stretches Si–C"}, {"frequency_cm-1": 788, "symmetry": "E", "area_percent_of_strongest": 4, "kinetic_energy_and_motion": "C 72%, Si 28%; stretches Si–C"}, {"frequency_cm-1": 788, "symmetry": "A1", "area_percent_of_strongest": 91, "kinetic_energy_and_motion": "C 70%, Si 30%; stretches Si–C"}, {"frequency_cm-1": 789, "symmetry": "E", "area_percent_of_strongest": 41, "kinetic_energy_and_motion": "C 72%, Si 28%; stretches Si–C"}, {"frequency_cm-1": 800, "symmetry": "E", "area_percent_of_strongest": 100, "kinetic_energy_and_motion": "C 70%, Si 30%; stretches Si–C"}, {"frequency_cm-1": 865, "symmetry": "A1", "area_percent_of_strongest": "<1", "kinetic_energy_and_motion": "C 90%; stretches Si–C"}, {"frequency_cm-1": 868, "symmetry": "A1", "area_percent_of_strongest": "<1", "kinetic_energy_and_motion": "C 90%; stretches Si–C"}, {"frequency_cm-1": 942, "symmetry": "A1", "area_percent_of_strongest": 2, "kinetic_energy_and_motion": "C 73%, Si 27%; stretches Si–C"}, {"frequency_cm-1": 944, "symmetry": "A1", "area_percent_of_strongest": 8, "kinetic_energy_and_motion": "C 73%, Si 27%; stretches Si–C"}], "optical_modes_by_where_symmetry_allows_them": {"Raman and infrared": "9A1 + 9E"}, "mean_electronic_permittivity": 6.58}, "measured": ["Measured on SiC (F-43m): electronic permittivity 6.52.", "Measured on SiC (phase not stated): electronic permittivity 6.7 (approximate).", "Measured on SiC (3C, F-43m): electronic permittivity 6.52 (300 K)."], "structure": {"cell": {"a": 3.078, "c": 12.593}, "sites": [["Si", "1a", 0, 0, 0], ["Si", "1a", 0, 0, 0.4005], ["Si", "1b", "1/3", "2/3", 0.2001], ["Si", "1b", "1/3", "2/3", 0.6005], ["Si", "1c", "2/3", "1/3", 0.8003], ["C", "1a", 0, 0, 0.15], ["C", "1a", 0, 0, 0.5509], ["C", "1b", "1/3", "2/3", 0.3505], ["C", "1b", "1/3", "2/3", 0.7505], ["C", "1c", "2/3", "1/3", 0.9503]], "relaxed_in": "r²SCAN", "starting_structure": "a calculated one from the Materials Project"}, "ground_state": {"method": "r²SCAN", "program": "our DFT code", "energy_above_hull_meV_per_atom": 0, "magnetic_order": "none"}, "notes_on_the_results": {"notes": ["The line at 788 cm⁻¹ is 91% as strong as the strongest, so a small error could make them change places.", "For the three strongest lines, the sites with at least 15% of the kinetic energy are: C5 (20%) and C4 (16%) in the E line at 800 cm⁻¹; C2 (15%) in the A1 line at 788 cm⁻¹; C3 (41%) and C1 (17%) in the E line at 766 cm⁻¹. An element's sites are numbered in the structure's order.", "Polar modes are given at their transverse frequencies, with only the Raman area that is scattered within about 15 cm⁻¹ of those. Their longitudinal and oblique waves scatter at other frequencies, up to 979 cm⁻¹, and are left out of the lines, the total and the shares.", "A separate calculation of its harmonic spectrum, by frozen waves, found no imaginary mode at its own wavevectors.", "The remaining notes are on the crystal's structure and ground state.", "Another structure of this formula is level with the crystal within the error of its estimate. The estimate rests on a stored DFT result in VASP's r²SCAN, shifted by a fit to the scale of our DFT code's r²SCAN. Only the shift depends on a structure that a learned potential relaxed."]}, "run_times": {"this_property": ["Our DFT code, r²SCAN DFPT Γ-point phonons, permittivity and Born charges with their ground state (10 atoms, 144 k-points, further k-points of its own for the field's response): 15 s on 16 vCPUs (AMD EPYC).", "Our DFT code, r²SCAN DFPT Raman tensors and χ⁽²⁾ with their ground state (10 atoms, 50 k-points, 676-point k-mesh for the density and further k-points of its own for the field's response): 32 s on 16 vCPUs (AMD EPYC).", "Together these used 13 vCPU-minutes."]}}